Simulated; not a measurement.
{"series": "Monolayers with Na on the site of an anion", "what_changes": "the host", "about": "These values are gathered from the members' own records, and the series may have further members that aren't given here. A pair of members is compared in the methods that have both. The methods disagree on it if two put it in opposite orders, each by more than any stated margin, and it's otherwise too close to tell if one is within that margin. Signs are counted likewise. A percentage is null where the mean size is within the margin. Agreement between methods doesn't show that they're right.", "quantities": [{"quantity": "the neutral defect's formation energy, with every element from its own phase, in eV", "methods_and_checks": ["Plane-wave DFT, of single defects or pairs in free-standing monolayers, in cells of 72 to 252 sites at Γ, with no spin–orbit coupling. Each charge's lowest shape and spin was searched for, and charged cells are corrected to a lone defect. HSE06, r²SCAN+rVV10 and rev-vdW-DF2 are relaxed on their own lattices. The screened hybrid, whose exact exchange follows the sheet's screening, is a single point on HSE06's structure. X_Y is X on a site of Y, v a vacancy, ad an adatom and i an interstitial. The levels missed their lab check, by about 15% of the gap against 12 that were measured on substrates, and ordered those no better than chance. HSE06's type of doping was right in 24 of 26 cases. No formation energy was checked against a measurement."], "members": [{"member": "Na_S in MoS₂", "HSE06": 1.59, "r²SCAN+rVV10": 1.55, "rev-vdW-DF2": 1.65}, {"member": "Na_S in WS₂", "HSE06": 2.14, "r²SCAN+rVV10": 2.04, "rev-vdW-DF2": 2.07}, {"member": "Na_Se in WSe₂", "HSE06": 2.14, "r²SCAN+rVV10": 1.99, "rev-vdW-DF2": 1.97}, {"member": "Na_Se in MoSe₂", "HSE06": 1.7, "r²SCAN+rVV10": 1.62, "rev-vdW-DF2": 1.67}, {"member": "Na_Te in MoTe₂", "HSE06": 1.49, "r²SCAN+rVV10": 1.41, "rev-vdW-DF2": 1.47}, {"member": "Na_N in h-BN", "note": "At the charge 0, r²SCAN+rVV10 has another shape or spin than HSE06, and rev-vdW-DF2 starts from that.", "HSE06": 8.14, "r²SCAN+rVV10": 8.05, "rev-vdW-DF2": 7.6}, {"member": "Na_S in HfS₂", "note": "A carrier spreads over the cell, so this value depends on the cell's size. In r²SCAN+rVV10 it moves by +0.19 eV from Γ to the zone's boundary.", "HSE06": 3.1, "r²SCAN+rVV10": 2.9, "rev-vdW-DF2": 2.45}], "agreement": {"margin": 0.1, "all methods": {"on_each_member's_sign": {"agree": 7, "disagree": 0}, "on_each_pair's_order": {"agree": 18, "disagree": 0, "too_close_to_tell": 3}}, "r²SCAN+rVV10 against HSE06": {"on_each_member's_sign": {"agree": 7, "disagree": 0}, "on_each_pair's_order": {"agree": 18, "disagree": 0, "too_close_to_tell": 3}, "mean_difference": -0.106, "mean_absolute_difference_as_percent_of_the_mean_size": 3.6, "mean_absolute_difference_in_changes_between_members_as_percent_of_their_mean_size": 2.7}, "rev-vdW-DF2 against HSE06": {"on_each_member's_sign": {"agree": 7, "disagree": 0}, "on_each_pair's_order": {"agree": 18, "disagree": 0, "too_close_to_tell": 3}, "mean_difference": -0.203, "mean_absolute_difference_as_percent_of_the_mean_size": 7.6, "mean_absolute_difference_in_changes_between_members_as_percent_of_their_mean_size": 14.1}}}, {"quantity": "the (+1/0) level, in eV above the middle of each method's own gap", "methods_and_checks": ["Plane-wave DFT, of single defects or pairs in free-standing monolayers, in cells of 72 to 252 sites at Γ, with no spin–orbit coupling. Each charge's lowest shape and spin was searched for, and charged cells are corrected to a lone defect. HSE06, r²SCAN+rVV10 and rev-vdW-DF2 are relaxed on their own lattices. The screened hybrid, whose exact exchange follows the sheet's screening, is a single point on HSE06's structure. X_Y is X on a site of Y, v a vacancy, ad an adatom and i an interstitial. The levels missed their lab check, by about 15% of the gap against 12 that were measured on substrates, and ordered those no better than chance. HSE06's type of doping was right in 24 of 26 cases. No formation energy was checked against a measurement."], "members": [{"member": "Na_S in MoS₂", "note": "HSE06's gap is 2.22 eV.", "HSE06": -0.31, "screened hybrid": -0.28, "r²SCAN+rVV10": -0.29, "rev-vdW-DF2": -0.22}, {"member": "Na_S in WS₂", "note": "HSE06's gap is 2.36 eV.", "HSE06": -0.23, "screened hybrid": -0.23, "r²SCAN+rVV10": -0.23, "rev-vdW-DF2": -0.21}, {"member": "Na_Se in WSe₂", "note": "HSE06's gap is 2.08 eV.", "HSE06": -0.29, "screened hybrid": -0.29, "r²SCAN+rVV10": -0.28, "rev-vdW-DF2": -0.25}, {"member": "Na_Se in MoSe₂", "note": "HSE06's gap is 1.98 eV.", "HSE06": -0.39, "screened hybrid": -0.35, "r²SCAN+rVV10": -0.33, "rev-vdW-DF2": -0.26}, {"member": "Na_Te in MoTe₂", "note": "HSE06's gap is 1.57 eV.", "HSE06": -0.4, "screened hybrid": -0.33, "r²SCAN+rVV10": -0.32, "rev-vdW-DF2": -0.2}, {"member": "Na_N in h-BN", "note": "HSE06's gap is 5.67 eV. At the charge 0, r²SCAN+rVV10 has another shape or spin than HSE06, and rev-vdW-DF2 starts from that.", "HSE06": -0.68, "screened hybrid": -0.31, "r²SCAN+rVV10": -0.89, "rev-vdW-DF2": -0.92}, {"member": "Na_S in HfS₂", "note": "HSE06's gap is 2.18 eV. A carrier spreads over the cell, so this is a shallow, band-like level whose depth is mostly set by the cell's size, above all in the screened hybrid. In r²SCAN+rVV10 it moves by +0.05 eV from Γ to the zone's boundary.", "HSE06": 0.85, "screened hybrid": 0.88, "r²SCAN+rVV10": 0.61}], "agreement": {"margin": 0.1, "all methods": {"on_each_member's_sign": {"agree": 7, "disagree": 0}, "on_each_pair's_order": {"agree": 6, "disagree": 0, "too_close_to_tell": 15}}, "screened hybrid against HSE06": {"on_each_member's_sign": {"agree": 7, "disagree": 0}, "on_each_pair's_order": {"agree": 7, "disagree": 0, "too_close_to_tell": 14}, "mean_difference": 0.0771, "mean_absolute_difference_as_percent_of_the_mean_size": 17.1, "mean_absolute_difference_in_changes_between_members_as_percent_of_their_mean_size": 25.0}, "r²SCAN+rVV10 against HSE06": {"on_each_member's_sign": {"agree": 7, "disagree": 0}, "on_each_pair's_order": {"agree": 11, "disagree": 0, "too_close_to_tell": 10}, "mean_difference": -0.04, "mean_absolute_difference_as_percent_of_the_mean_size": 19.7, "mean_absolute_difference_in_changes_between_members_as_percent_of_their_mean_size": 30.2}, "rev-vdW-DF2 against HSE06": {"on_each_member's_sign": {"agree": 6, "disagree": 0}, "on_each_pair's_order": {"agree": 5, "disagree": 0, "too_close_to_tell": 10}, "mean_difference": 0.04, "mean_absolute_difference_as_percent_of_the_mean_size": 31.3, "mean_absolute_difference_in_changes_between_members_as_percent_of_their_mean_size": 97.0}}}, {"quantity": "the (0/-1) level, in eV above the middle of each method's own gap", "methods_and_checks": ["Plane-wave DFT, of single defects or pairs in free-standing monolayers, in cells of 72 to 252 sites at Γ, with no spin–orbit coupling. Each charge's lowest shape and spin was searched for, and charged cells are corrected to a lone defect. HSE06, r²SCAN+rVV10 and rev-vdW-DF2 are relaxed on their own lattices. The screened hybrid, whose exact exchange follows the sheet's screening, is a single point on HSE06's structure. X_Y is X on a site of Y, v a vacancy, ad an adatom and i an interstitial. The levels missed their lab check, by about 15% of the gap against 12 that were measured on substrates, and ordered those no better than chance. HSE06's type of doping was right in 24 of 26 cases. No formation energy was checked against a measurement."], "members": [{"member": "Na_S in MoS₂", "note": "HSE06's gap is 2.22 eV.", "HSE06": 0.7, "screened hybrid": 0.76, "r²SCAN+rVV10": 0.73, "rev-vdW-DF2": 0.8}, {"member": "Na_S in WS₂", "note": "HSE06's gap is 2.36 eV.", "HSE06": 0.9, "screened hybrid": 0.92, "r²SCAN+rVV10": 0.91, "rev-vdW-DF2": 0.92}, {"member": "Na_Se in WSe₂", "note": "HSE06's gap is 2.08 eV.", "HSE06": 0.73, "screened hybrid": 0.75, "r²SCAN+rVV10": 0.76, "rev-vdW-DF2": 0.8}, {"member": "Na_Se in MoSe₂", "note": "HSE06's gap is 1.98 eV.", "HSE06": 0.5, "screened hybrid": 0.57, "r²SCAN+rVV10": 0.58, "rev-vdW-DF2": 0.65}, {"member": "Na_Te in MoTe₂", "note": "HSE06's gap is 1.57 eV.", "HSE06": 0.3, "screened hybrid": 0.38, "r²SCAN+rVV10": 0.38, "rev-vdW-DF2": 0.5}, {"member": "Na_N in h-BN", "note": "HSE06's gap is 5.67 eV. In HSE06, the screened hybrid, r²SCAN+rVV10, rev-vdW-DF2 and r²SCAN+rVV10 with spin–orbit coupling electrons reach far into the cell's vacuum, so that state may not be bound. At the charge 0, r²SCAN+rVV10 has another shape or spin than HSE06, and rev-vdW-DF2 starts from that. At the charge -1, r²SCAN+rVV10 has another shape or spin than HSE06, and rev-vdW-DF2 starts from that.", "HSE06": 2.35, "screened hybrid": 2.61, "r²SCAN+rVV10": 2.01, "rev-vdW-DF2": 2.09}, {"member": "Na_S in HfS₂", "note": "No such level was found in or near the gap."}], "agreement": {"margin": 0.1, "all methods": {"on_each_member's_sign": {"agree": 6, "disagree": 0}, "on_each_pair's_order": {"agree": 14, "disagree": 0, "too_close_to_tell": 1}}, "screened hybrid against HSE06": {"on_each_member's_sign": {"agree": 6, "disagree": 0}, "on_each_pair's_order": {"agree": 14, "disagree": 0, "too_close_to_tell": 1}, "mean_difference": 0.085, "mean_absolute_difference_as_percent_of_the_mean_size": 9.3, "mean_absolute_difference_in_changes_between_members_as_percent_of_their_mean_size": 12.1}, "r²SCAN+rVV10 against HSE06": {"on_each_member's_sign": {"agree": 6, "disagree": 0}, "on_each_pair's_order": {"agree": 14, "disagree": 0, "too_close_to_tell": 1}, "mean_difference": -0.0183, "mean_absolute_difference_as_percent_of_the_mean_size": 10.4, "mean_absolute_difference_in_changes_between_members_as_percent_of_their_mean_size": 20.1}, "rev-vdW-DF2 against HSE06": {"on_each_member's_sign": {"agree": 6, "disagree": 0}, "on_each_pair's_order": {"agree": 14, "disagree": 0, "too_close_to_tell": 1}, "mean_difference": 0.0467, "mean_absolute_difference_as_percent_of_the_mean_size": 14.6, "mean_absolute_difference_in_changes_between_members_as_percent_of_their_mean_size": 23.7}}}]}